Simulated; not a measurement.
{"material": "amorphous La₉₅Sc₅ oxynitride with 19% N", "nominal_atomic_percent": {"La": 40.09, "N": 10.98, "O": 46.82, "Sc": 2.11}, "how_its_cells_were_made": "The learned potential PET-MAD-S 1.6 cooled 6 melts of about 100 atoms (starting temperature 3800 to 3900 K) at 83 to 750 K/ps, with its pressure corrected to DFT's, to 45% of their starting temperature, and then to 300 K in a few ps. VASP, in r²SCAN+rVV10 without spin, then relaxed each glass's atoms and volume at 0 K. Springs kept the hot anions from pairing. So fast a quench leaves more disorder than a real glass has, and the composition may really crystallise or unmix.", "cell": "Number 1 of 6. One cell's values scatter about the glass's.", "atoms_in_the_cell": {"La": 41, "N": 11, "O": 48, "Sc": 2}, "structure": {"method": "A learned potential's quench, last relaxed in r²SCAN+rVV10 by our DFT code.", "cubic_cell_side_angstrom": 12.275, "positions_angstrom": {"La": [[5.48, 2.82, 10.72], [3.4, 5.74, 6.8], [3.21, 9.58, 1.48], [5.63, 0.14, 1.28], [9.46, 2.78, 4.63], [2.34, 3.2, 1.43], [12.23, 0.24, 1.96], [9.14, 0.66, 7.95], [6.91, 12.15, 5.02], [8.68, 6.43, 1.22], [3.32, 0.12, 4.1], [0.83, 9.02, 4.78], [6.99, 9.39, 2.72], [2.51, 0.06, 11.1], [2.63, 5.0, 10.14], [6.57, 3.42, 6.94], [2.77, 6.34, 3.43], [11.75, 2.33, 10.93], [12.03, 3.82, 7.3], [6.84, 6.45, 4.44], [8.6, 3.92, 10.24], [6.69, 9.49, 7.47], [12.07, 10.52, 10.92], [3.52, 2.06, 7.55], [9.65, 9.58, 5.56], [5.08, 5.82, 0.64], [6.29, 6.39, 9.23], [0.09, 0.11, 5.65], [0.75, 6.59, 0.76], [4.19, 9.03, 5.47], [8.92, 0.1, 11.46], [5.68, 11.54, 9.93], [11.3, 6.18, 10.33], [11.15, 6.09, 3.92], [0.19, 8.27, 7.86], [3.55, 8.55, 9.49], [8.41, 3.02, 1.41], [5.25, 3.08, 3.8], [8.86, 8.83, 9.92], [9.48, 6.33, 7.28], [10.72, 9.22, 2.07]], "N": [[6.52, 7.04, 2.12], [9.65, 2.47, 11.81], [8.98, 6.37, 9.85], [11.02, 0.14, 10.21], [4.9, 10.84, 2.97], [9.32, 7.73, 3.22], [8.81, 8.5, 7.68], [8.61, 10.87, 3.78], [7.14, 4.44, 12.24], [4.57, 10.76, 7.81], [4.06, 1.19, 9.77]], "O": [[4.0, 1.63, 2.27], [6.57, 8.91, 5.12], [10.23, 1.39, 2.84], [10.41, 11.34, 0.89], [2.97, 7.28, 1.05], [1.68, 7.12, 9.68], [4.26, 11.02, 11.9], [2.34, 8.86, 7.27], [7.23, 4.08, 4.52], [4.37, 3.86, 5.9], [4.91, 1.24, 5.39], [4.08, 4.58, 2.49], [11.76, 10.35, 6.58], [4.8, 7.5, 7.75], [0.23, 7.78, 2.78], [11.25, 8.64, 9.85], [2.04, 3.91, 8.02], [10.5, 4.61, 5.67], [4.58, 6.71, 4.95], [1.83, 10.58, 9.59], [1.63, 6.38, 5.44], [7.6, 2.31, 8.85], [11.7, 6.04, 8.09], [7.28, 1.24, 2.84], [11.14, 7.68, 5.73], [3.71, 3.87, 11.94], [6.63, 0.96, 11.55], [7.99, 1.69, 6.05], [10.8, 7.45, 0.34], [1.32, 10.74, 0.63], [7.62, 11.11, 1.07], [6.38, 8.79, 9.76], [2.85, 8.71, 3.62], [11.9, 10.68, 3.63], [8.21, 11.25, 6.68], [1.15, 1.5, 0.23], [4.41, 6.55, 10.62], [1.02, 5.0, 2.35], [7.28, 5.54, 7.14], [0.7, 4.7, 11.5], [1.21, 1.05, 3.72], [10.88, 1.78, 6.44], [5.04, 4.21, 8.79], [10.81, 3.72, 9.28], [8.0, 11.31, 9.56], [9.57, 4.7, 2.54], [1.83, 0.65, 7.16], [2.3, 10.83, 5.47]], "Sc": [[2.54, 10.97, 7.58], [8.91, 12.13, 2.36]]}}, "density": {"method": "The volume that VASP's r²SCAN+rVV10 gave after the learned potential's quench.", "known_error": "It was 4% from the measured density (root mean square) in 45 oxide glasses and dense films.", "g_per_cm3": 6.02}, "thermal_conductivity": {"method": "Calculated by the harmonic theory of Allen and Feldman, in r²SCAN+rVV10 without spin, by our plane-wave PAW DFT code. That relaxed the cell's atoms again at its volume, to 0.003 eV/Å, and found its force constants by perturbation theory, at 500 eV and Γ. They were interpolated to 4×4×4 wavevectors, with the long-ranged forces of the Born charges. A mode's diffusivity sums its couplings to the others by the heat flux, and we gave that sum's delta function a Gaussian's standard deviation of 0.78 meV, which is four spacings of the lower half of the modes. The modes have Bose–Einstein statistics, and the structure is frozen at every temperature. Anharmonicity, the long free paths of sound waves, any electrons' heat and a film's interfaces are left out.", "known_error": "It usually reads low, and it failed its check on films. For about 55 bulk oxide glasses at room temperature, it gave a median 0.8 of the measured value, and 0.65 to 1.1 for eight in ten. About a quarter of those were measured as diffusivities, which we multiplied by our own heat capacities. For 19 oxide and nitride films the median was 0.8 too, but that range was 0.5 to 1.6, and it predicted the changes between one laboratory's films no better than assuming none. In–Zn and In–Ga–Zn oxides read 0.45 to 0.75, and no oxide of Hf or Zr could be checked. Other temperatures are nearly unchecked, and the cold values can be much lower still, as Si₃N₄'s was at 100 K.", "at_300_k_w_per_m_k": 0.672, "along_x_y_and_z_at_300_k_w_per_m_k": [0.703, 0.681, 0.632], "by_temperature_w_per_m_k": {"100 K": 0.415, "150 K": 0.53, "200 K": 0.6, "250 K": 0.644, "300 K": 0.672, "400 K": 0.704, "500 K": 0.721, "600 K": 0.73}}, "dielectric_response": {"method": "Perturbation theory in r²SCAN+rVV10 by our DFT code, on a shifted 2×2×2 mesh, with the ions' part from the harmonic modes at Γ. One soft mode can dominate that part in a cell.", "known_error": "These weren't themselves checked against measurements. In 356 oxide cells both constants were a median 2% above those of a method in VASP, whose static constant erred by about 25% against measured oxides. That one was 1.6 to 1.8 times too high for five of nine films with much La or Zr, and only 0.4 to 0.6 of the four highest measured constants, those of Nb₂O₅, SrTa₂O₆, LaLuO₃ and a bismuth borate.", "electronic_dielectric_constant": 4.93, "static_dielectric_constant": 28.9, "mean_born_charges_e": {"La": 3.96, "N": -3.4, "O": -2.73, "Sc": 3.09}}, "notes_on_the_results": {"remarks": ["2 of the 6 melts showed Bragg peaks at first, and ended amorphous only when cooled again, faster."]}, "run_times": ["r²SCAN+rVV10 relaxation, perturbation theory with a field and Allen–Feldman sums in our DFT code (102 atoms): 765 s on 16 vCPUs (AMD EPYC)."]}